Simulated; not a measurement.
{"formula": "Ta5Ga3", "space_group": "I4/mcm", "property": "vacancy", "of": {"defect": "Ta vacancy", "site": ["Ta", "4b", 0, 0.5, 0.25], "charge": 0}, "method": {"name": "r²SCAN supercell, relaxed in a fixed cell", "program": "dft", "known_error": "In 25 pure metals the vacancy's energy was 0.3 eV from the measured one on average and up to 1.1 eV off; no alloy or metallic compound was checked, and of magnetic compounds only two oxides, whose O vacancies were 0.3 and 0.9 eV too high."}, "notes": ["It is in a supercell of 48 atoms that repeats every 10.2 Å.", "In the compound the chemical potential of Ta is at most its element's, and wherever it is lower, the vacancy costs less by as much.", "An element's sites are numbered in the order in which the structure lists them.", "The values leave out spin–orbit coupling."], "structure": {"cell": {"a": 10.207, "c": 5.095}, "sites": [["Ta", "4b", 0, 0.5, 0.25], ["Ta", "16k", 0.0756, 0.2215, 0], ["Ga", "4a", 0, 0, 0.25], ["Ga", "8h", 0.1654, 0.6654, 0]], "relaxed_in": "r²SCAN", "starting_structure": "a calculated one from the Materials Project"}, "values": {"formation_energy_with_its_atom_put_in_its_element_eV": 2.35, "the_same_with_no_atom_moved_eV": 2.87, "element_as": "bcc Ta (space group Im-3m)", "change_of_net_moment_muB": 0.0}, "ground_state": {"method": "r²SCAN", "program": "dft", "energy_above_hull_meV_per_atom": 14, "magnetic_order": "none"}, "notes_on_the_results": {"notes": ["Of the sites that DFT relaxed, the cheapest is Ta1.", "Relaxing moves the nearest atoms: 2 Ta by 0.23 Å inwards; 4 Ga by 0.04 Å inwards.", "One Ta lies 7.2 Å away, about as far as the supercell reaches, yet its bond to one Ta, which is 5.1 Å from the defect, goes from 2.55 to 2.65 Å. So the distortion may be that of the defect and its copies together, and a lone one's may differ. A learned potential (PET-OMat) gave DFT its first guesses, and found no other low minimum by pushing the atoms around this vacancy. Also relaxed: Ta2, 0.62 eV higher (its largest move is Ga's 0.14 Å). That comparison is only on the relaxation's coarser k-points."]}, "run_times": {"this_property": ["The learned potential PET-OMat, relaxations of a supercell with a vacancy (47 atoms, 2 defect positions): 25 s on 16 vCPUs (AMD EPYC).", "r²SCAN relaxation in a fixed cell, 3 runs (3×3×3 k-mesh): from 13 s (47 atoms, 4 steps) to 85 s (47 atoms, 6 steps) on 16 vCPUs, summing to 2.2 min.", "r²SCAN single point, 7 runs: from 14 s (47 atoms, 3×3×3 k-mesh) to 1.9 min (47 atoms, 3×3×3 k-mesh, spin-polarised) on 16 vCPUs, summing to 7.5 min.", "r²SCAN single point, 2 runs: 25 s (16 atoms, 81 k-points) and 56 s (47 atoms, 3×3×3 k-mesh) on 4 vCPUs (Intel Xeon).", "Together these used 2.8 vCPU-hours.", "Its runs, timed or not, include those on the perfect crystal, but not any shared ones behind its element's energy."]}}